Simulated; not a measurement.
{"formula": "AgRuVO6", "space_group": "C2/c", "property": "band gap and magnetic moments under pressure", "method": {"name": "r²SCAN, from cells of slightly less and more volume with the shape and atoms relaxed, at 0 K", "program": "dft", "known_error": "In our tests of r²SCAN on nine mostly stiff crystals without moments, the gap's dE/d ln V was on average 1.0 eV from the measured one and its dE/dP 7 meV per GPa, though a soft crystal's error per GPa can be many times that, and those tests say nothing of a magnet's slopes."}, "notes": ["The remaining notes are on the crystal's structure and ground state.", "r²SCAN can choose the wrong magnetic order, or give one to a crystal that really has none."], "caution": "Some of these results are doubtful; see the notes after them.", "values": {"gap_slope_with_pressure_meV_per_GPa": -15.3, "gap_slope_with_log_volume_eV": 1.4, "least_direct_gap_slope_with_log_volume_eV": 0.08, "log_moment_slope_with_log_volume": 0.46, "hydrostatic_bulk_modulus_GPa": 91.4}, "structure": {"cell": {"a": 4.97, "b": 8.825, "c": 9.364, "beta": 91.01}, "sites": [["Ag", "4a", 0, 0, 0], ["Ru", "4e", 0, 0.3541, 0.25], ["V", "4e", 0, 0.684, 0.25], ["O", "8f", 0.1407, 0.4776, 0.8596], ["O", "8f", 0.1828, 0.17, 0.8645], ["O", "8f", 0.1987, 0.2073, 0.3591]], "relaxed_in": "r²SCAN", "starting_structure": "a calculated one from the Alexandria database"}, "ground_state": {"method": "r²SCAN", "program": "dft", "energy_above_hull_meV_per_atom": 66, "band_gap_eV": 0.08, "magnetic_order": "antiferromagnetic", "kind_of_order_is_decided_in_this_method": false}, "notes_on_the_results": {"notes": ["With 1% less and more volume (steps of 0.01 in ln V), and the shape and atoms relaxed, in the same magnetic order, the pressure changes by +0.95 and −0.87 GPa, which is a bulk modulus of 91.4 GPa. Each 1% of volume changes a by 0.07%, b by 0.19% and c by 0.74%, and the angles too.", "The r²SCAN gap changes by −14 meV when squeezed and by +14 meV when stretched, so dE/d ln V is 1.40 eV and dE/dP is −15.3 meV per GPa.", "The least direct gap changes by −2 meV when squeezed and by −1 meV when stretched, so its dE/d ln V is 0.08 eV and its dE/dP is −0.9 meV per GPa. The two sides differ, so that slope is rough.", "The integral of the spin density's size, which is 0.30 μB per atom, changes by −0.49% when squeezed and by +0.43% when stretched, so d ln m/d ln V is 0.46.", "A small strain leads to a lower energy, so the structure may be unstable, and these results are for it with its symmetry kept.", "A slope of under 1 eV in the volume is within the method's error, so even its sign is unsure.", "The remaining notes are on the crystal's structure and ground state.", "The crystal's relaxation began in space group P-31c with 18 atoms in the primitive cell, and didn't keep that symmetry.", "The magnetic order is undecided, since the states that were compared may fill their orbitals differently.", "Against the structure on which the magnetic orders were first compared, the lowest one's relaxation strains the crystal by up to 1.6% and shifts atoms by up to 0.20 Å.", "Without a U, the gap in r²SCAN of a compound with moments on an open d shell can be several times too narrow.", "The ground state leaves out spin–orbit coupling, which is strong on Ru, and can change or remove the moments, and with them the order and any gap."]}, "run_times": {"this_property": ["r²SCAN relaxation in a fixed cell, 7 runs (36 atoms, 224 k-points, spin-polarised): from 93 s (1 step) to 5.1 min (6 steps) on 16 vCPUs (AMD EPYC), summing to 25 min.", "r²SCAN single point with band energies, 3 runs (36 atoms, 224 k-points, bands at 124 k-points, spin-polarised): 1.7 to 2.4 min each on 16 vCPUs (AMD EPYC), summing to 6.0 min.", "Together these used 8.2 vCPU-hours."]}}